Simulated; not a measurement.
{"formula": "ZnGeAs2", "space_group": "I-42d", "property": "the elastic constants, and the bulk, shear and Young's moduli", "method": {"name": "small strains, starting from the crystal as relaxed in r²SCAN+D3", "program": "our DFT code", "run_in": "r²SCAN+D3", "as_run": ["Our DFT code strained the relaxed crystal, in r²SCAN+D3."], "in_general": "The cell is strained slightly along each independent direction, its atoms are relaxed, and the elastic constants are read from the stresses, in the ground state's own method and magnetic order. The moduli are Hill's means for a dense polycrystal at 0 K. They say how a perfect crystal gives at first, and nothing of when it yields or breaks. Our DFT code, VASP or ABINIT gives the forces and stresses, and our own scripts fit the constants to them. Outside our DFT code they also relax the atoms, and they correct VASP's stress for its cutoff."}, "notes": ["Our DFT code strained the relaxed crystal, in r²SCAN+D3."], "values": {"bulk_modulus_in_GPa": 73, "shear_modulus_in_GPa": 45, "Young's_modulus_in_GPa": 112}, "structure": {"cell": {"a": 5.643, "c": 11.138}, "sites": [["Zn", "4a", 0, 0, 0], ["Ge", "4b", 0, 0, 0.5], ["As", "8d", 0.2507, 0.25, 0.125]], "relaxed_in": "r²SCAN+D3", "starting_structure": "a measured one from the Crystallography Open Database"}, "notes_on_the_results": {"notes": ["Elastic constants in GPa (atoms relaxed under strains of about 1%, x along a and y in the plane of a and b): C₁₁ = 114, C₁₂ = 51.8, C₁₃ = 52.9, C₃₃ = 113, C₄₄ = 58.5, C₆₆ = 57.4.", "A polycrystal, by Hill's mean: bulk modulus 72.8 GPa, shear modulus 44.8 GPa, Young's modulus 112 GPa, Poisson's ratio 0.24."]}, "run_times": {"this_calculation": ["Our DFT code, r²SCAN+D3 relaxation in a fixed cell for the elastic constants, 4 runs (8 atoms, 288 k-points): from 26 s (4 steps) to 2.6 min (5 steps) on 16 vCPUs (Intel Xeon), summing to 4.6 min."]}}